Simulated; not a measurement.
{"formula": "BiPO4", "space_group": "P2_1/m", "property": "point defect", "of": {"defect": "Pb on Bi's site"}, "method": {"name": "HSE06 supercell at one k-point, with the atoms held where r²SCAN left them after a search in PBEsol, and corrected for its size", "program": "VASP 6.6.1, with our DFT code for the band gap and the permittivities, and pydefect 0.10.1 for the correction", "known_error": "Only two deep acceptors' levels were checked, which were 0.06 and 0.13 eV deeper than measured; it binds localised holes less deeply than our study in r²SCAN, by up to 2 eV in the widest gaps."}, "notes": ["Charges from +1 to −1 were calculated, in a supercell of 48 atoms whose images lie 9.5 Å apart. There, at one mean-value k-point, away from Γ, VASP relaxed nine defect structures with PBEsol, and then, with r²SCAN, the best at each charge that the defect held. A relaxation stops, often at its first step in the second functional, once it is predicted to gain under 4 meV more in the first or 8 meV in the second, and that gain is counted. One that runs out of steps may have up to 50 meV left. The size correction (after Kumagai and Oba) uses a static permittivity of 9 to 33 by axis.", "Spin–orbit coupling is left out, and could move a level in the 6p shell of Pb by half an eV or more, though hardly one in its 6s shell.", "Only the nearest neighbours are listed, so longer bonds may be left out.", "The remaining notes are on the crystal's structure and ground state.", "With spin–orbit coupling a gap in r²SCAN is usually too narrow, so it needn't be nearer the real one than the gap without."], "caution": "Some of these results are doubtful; see the notes after them.", "structure": {"cell": {"a": 4.729, "b": 7.105, "c": 4.883, "beta": 96.7}, "sites": [["Bi", "2e", 0.1627, 0.25, 0.1398], ["P", "2e", 0.6933, 0.25, 0.6259], ["O", "2e", 0.3675, 0.25, 0.605], ["O", "2e", 0.7639, 0.25, 0.324], ["O", "4f", 0.1741, 0.5801, 0.2094]], "relaxed_in": "r²SCAN", "starting_structure": "a calculated one from the Materials Project"}, "values": {"host_band_gap_eV": 5.29, "stable_charges": [1, 0, -1], "transition_levels": [{"charges": "+1/0", "above_valence_band_eV": 1.03, "below_conduction_band_eV": 4.26}, {"charges": "0/-1", "above_valence_band_eV": 1.03, "below_conduction_band_eV": 4.26}]}, "ground_state": {"method": "r²SCAN", "program": "our DFT code", "energy_above_hull_meV_per_atom": 0, "magnetic_order": "none"}, "notes_on_the_results": {"notes": ["VASP then ran HSE06 on four of the defect's structures and on the perfect cell, with the atoms held. Those are the states that were stable in r²SCAN or might become so, and the hybrid hasn't tested any other charge. The valence-band top is the perfect cell's highest level, moved by r²SCAN's step from its k-point to the true top, and the gap of 5.3 eV is HSE06's by our DFT code. These values leave out spin–orbit coupling, which narrows the ground state's gap by 0.65 eV.", "As the Fermi level rises through the gap, the defect's charge goes from +1 to 0, then −1. (+1/0) lies 1.03 eV above the valence-band top and 4.26 eV below the conduction-band bottom. (0/−1) lies 1.03 eV above the valence-band top and 4.26 eV below the conduction-band bottom.", "Counting from the valence-band top, the study from r²SCAN's energies, in the same gap, has (+1/0) unsettled at 0.68 eV; (0/−1) at 1.35 eV. That study's energy at a charge of 0 isn't plain r²SCAN's, whose self-interaction tends to spread a carrier. The trapped hole's energy is taken from its orbital, as calculated in the same structure without that carrier.", "At a charge of −1, it has 8 O at 2.44 to 2.85 Å, where Bi had 8 O at 2.18 to 2.89 Å. At a charge of 0, with one unpaired electron and 37% of the atoms' spin on one Pb, it has 6 O at 2.23 to 2.50 Å, where Bi had 6 O at 2.18 to 2.50 Å. At a charge of +1, it has 7 O at 2.18 to 2.39 Å, where Bi had 6 O at 2.18 to 2.50 Å.", "With self-interaction taken out, the study in r²SCAN traps a hole 1.35 eV from the valence-band top, at a charge of 0. Methods can differ by half an eV or more on such a carrier, even on one structure.", "The charge 0 is stable by only 0.01 eV, which is within this method's error, so it may not be stable at all. In the study in r²SCAN, the last hole at a charge of +1 is bound hardly more deeply, if at all, than one that traps itself in the perfect crystal, which gains 0.55 eV with its self-interaction avoided. So it may belong or pass to the host, and that charge may not be stable. In such a compound of Bi, HSE06's gap may be too wide as well as too narrow, and the levels' depths err with it.", "The remaining notes are on the crystal's structure and ground state.", "The crystal's relaxation moved far from the starting structure.", "Without spin–orbit coupling, a wide gap in r²SCAN of an oxide of Bi is typically within about 10% of the measured edge of absorption."]}, "run_times": {"this_property": ["Our DFT code, r²SCAN single point (12 atoms, 60 k-points): 10 s on 4 vCPUs (Intel Xeon).", "Our DFT code, HSE06 single point with band energies (12 atoms, 45 k-points, bands at 8 k-points): 61 s on 16 vCPUs (AMD EPYC).", "Our DFT code, r²SCAN single point with band energies (12 atoms, 108 k-points, bands at 4 k-points): 9 s on 4 vCPUs (AMD EPYC).", "Our DFT code, r²SCAN DFPT Γ-point phonons, permittivity and Born charges with their ground state (12 atoms, 60 k-points, further k-points of its own for the field's response): 26 s on 16 vCPUs (AMD EPYC).", "pydefect, finite-size charge corrections, 17 runs: 2 to 3 s each on 4 vCPUs (AMD EPYC), summing to 39 s.", "Its runs, timed or not, include those on the perfect crystal, and the semilocal search for the defect's structures."]}}